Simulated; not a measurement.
{"formula": "Ca2Ag3F8", "space_group": "C2/m", "property": "band gap", "method": {"name": "HSE06, without phonons or spin–orbit coupling", "program": "dft", "known_error": "In our tests HSE06 and r²SCAN disagreed on which magnets are half-metals, as on Co₂MnSi and Co₂FeSi, and we have no test of one spin's gap against measurement."}, "notes": ["HSE06 exaggerates a metal's splitting of the spins, and can make a half-metal of one that really has no such gap, or no moments.", "The calculation keeps the crystal's symmetry, so it could miss a gap that needs orbitals or charges to order, or atoms to pair.", "The remaining notes are on the crystal's structure and ground state.", "Without a U, r²SCAN can turn an insulating oxide or halide with moments into a metal.", "r²SCAN can give a metal moments that are too large, or that the real one lacks, and can choose the wrong order."], "caution": "The crystal's structure or ground state is in some doubt; see the notes after the results.", "values": {"band_gap_eV": 0.0, "gap_of_one_spin_eV": 4.35, "sizes_of_the_largest_moments_within_atomic_spheres_μB": {"Ag": 0.31}}, "structure": {"cell": {"a": 11.697, "b": 8.147, "c": 3.794, "beta": 97.08}, "sites": [["Ag", "2a", 0, 0, 0], ["Ag", "4h", 0, 0.2682, 0.5], ["Ca", "4i", 0.2665, 0, 0.9969], ["F", "4i", 0.1444, 0, 0.4548], ["F", "4i", 0.3782, 0, 0.5459], ["F", "8j", 0.1335, 0.2474, 0.9496]], "relaxed_in": "r²SCAN", "starting_structure": "a calculated one from the Alexandria database"}, "ground_state": {"method": "r²SCAN", "program": "dft", "energy_above_hull_meV_per_atom": 93, "band_gap_eV": 0.0, "magnetic_order": "ferromagnetic", "kind_of_order_is_decided_in_this_method": false}, "notes_on_the_results": {"notes": ["It is a half-metal in HSE06: the majority spin has a gap of 4.35 eV, with the Fermi level about 1.1 eV above the gap's lower edge.", "In r²SCAN it is a half-metal too.", "The remaining notes are on the crystal's structure and ground state.", "The magnetic order is undecided, since the lowest states are too close to rank with confidence."]}, "run_times": {"this_property": ["HSE06 single point with band energies, 2 runs (13 atoms, 105 k-points, bands at 15 k-points, spin-polarised): 73 s to 1.7 min each on 16 vCPUs (AMD EPYC).", "PBEsol+U single point, 2 runs (13 atoms, 18 k-points, spin-polarised): 5 to 6 s each on 4 vCPUs (AMD EPYC).", "PBEsol+U search for the lowest filling of the orbitals (13 atoms, 18 k-points, spin-polarised, light settings): 6 s on 4 vCPUs (AMD EPYC).", "Together these used 48 vCPU-minutes."]}}